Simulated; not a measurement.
{"material": "Cmcm ScGe₂(010) on P-6m2 WC(10-10)", "family": "joints between two conductors", "design": {"substrate": "WC", "film": "ScGe2", "fit": 1}, "method": "One abrupt interface between two stoichiometric slabs in vacuum, at 0 K, with the film strained to the substrate. Indices are on the axes of each space group's standard setting. Each crystal was relaxed beforehand in r²SCAN+rVV10 in VASP. The learned potential PET-MAD ranked its faces and endings, and with D3 chose the arrangement, and but for magnetic metals and some other magnets set the film's thinning and inner displacements and each slab's far face, which DFT holds as they are. r²SCAN+rVV10 in our DFT code (PAW, 480 eV, dipole correction) relaxed up to 6 Å on each side of the interface, and the same atoms of each slab alone, for up to three pairs of endings. The values are those of the pair with the highest work of separation less the cost of its two cuts, which is the potential's less what the bare slabs gain in DFT.", "check_against_measurements": {"summary": "The works were compared with published values for 30 pairs. The 6 pairs of solid elements, whose values rest on estimated surface energies, were 0.27 J/m² off (root mean square), but the 24 of a metal on a carbide, nitride or boride, mostly measured as liquid drops and then raised by 28% (the median by which the solid metals' calculated surface energies exceed their liquids' measured surface tensions), were 1.3 J/m² too high on average, and their differences hardly beat predicting none (1.15 against 1.26 J/m²). The work functions of 41 faces, nearly all of elements, were 0.31 eV off, and 0.11 eV too low on average. Works between other compounds, and the distance, are unchecked. About a fifth of the library was added after this comparison: most of its magnets, ordered alloys and semimetals, every crystal of over 24 atoms, and those with Pr, Nd or a noble gas.", "properties": {"work of separation": {"bar": "missed, with an error in a change of 1.18 J/m², against a bar of 0.45 and 1.44 for predicting no change", "least_change_taken_as_resolved": "1.45 J/m²"}, "contact potential": {"bar": "missed, with an error in a change of 0.41 eV, against a bar of 0.30 and 0.82 for predicting no change", "least_change_taken_as_resolved": "0.45 eV"}}}, "warnings": ["Nothing tests how far the two crystals would react in time, or whether this interface could be grown. Other faces, endings or oxygen contents can give very different values."], "substrate": {"formula": "WC", "space_group": "P-6m2", "lattice_lengths_A": [2.905, 2.905, 2.833], "face": "(10-10)", "cells_in_the_ending": 1, "outer_planes_before_relaxing": "C, W at 0.8 Å, C at 2.5 Å", "on_the_relaxed_bare_face": "each element's outermost atom lies at a depth of 0.0 Å for C and 0.6 Å for W", "bare_work_function_eV": 5.49}, "film": {"formula": "ScGe2", "space_group": "Cmcm", "lattice_lengths_A": [3.868, 14.955, 3.777], "face": "(010)", "cells_in_the_ending": 1, "outer_planes_before_relaxing": "Ge₂, Sc at 2.2 Å, Ge at 2.9 Å", "on_the_relaxed_bare_face": "each element's outermost atom lies at a depth of 0.0 Å for Ge and 2.2 Å for Sc", "note": "The lattice lengths are the unstrained crystal's, and the bare levels the strained film's.", "bare_work_function_eV": 5.08}, "fit": "5 cells of ScGe₂(010) on 9 of WC(10-10), with [10-2] along [0001], in 74.1 Å² and 150 atoms; the film is strained by +1.8% and −0.4% in the plane and −0.4% along its normal", "values": {"work_of_separation_J_per_m2": 3.21, "shortest_distance_across_A": 1.97, "contact_potential_eV": -0.42}, "standard_errors": {}, "definitions": {"work_of_separation_J_per_m2": "The energy to part the interface into two relaxed slabs, with the film still strained.", "shortest_distance_across_A": "The shortest distance between an atom of the substrate and one of the film.", "contact_potential_eV": "The film's work function less the substrate's, on the bare faces that join."}, "search": ["the learned potential PET-MAD, with D3's dispersion, relaxed 32 placings of 2 pairs of endings, and has a work of separation of 2.31 J/m² for this one", "WC ends, before relaxing and in one cell of its face, in C, W at 0.8 Å, C at 2.5 Å", "ScGe₂ ends, before relaxing and in one cell of its face, in Ge₂, Sc at 2.2 Å, Ge at 2.9 Å"], "other_endings": ["in the same DFT with ScGe₂ ending in Sc, Ge at 0.7 Å, Ge at 2.4 Å, which ranks 0.38 J/m² behind: contact potential −2.63 eV and work of separation 2.83 J/m², with a bare work function of 2.86 eV for ScGe₂ and Sc–C nearest across (its joined cell's furthest atom, of Ge, moved 0.26 Å)"], "bonding": "shortest distance across 1.97 Å (Ge–C, the film's atom first); contacts within 1.17 times their covalent radii and 0.7 Å of both atoms' shortest: Ge–C 13.5 per nm² at 1.97–2.16 Å, Ge–W 5.4 per nm² at 2.71–2.77 Å", "structure": {"cell_A": [[8.499, 0.0, 0.0], [0.0, 8.715, 0.0], [0.0, 0.0, 38.4]], "symbols": "W C W C W C W C W C W C W C W C W C W C W C W C W C W C W C W C W C W C W C W C W C W C W C W C W C W C W C W C W C W C W C W C W C W C W C W C W C W C W C W C W C W C W C W C W C Sc Ge Ge Sc Ge Ge Sc Ge Ge Sc Ge Ge Sc Ge Ge Sc Ge Ge Sc Ge Ge Sc Ge Ge Sc Ge Ge Sc Ge Ge Sc Ge Ge Sc Ge Ge Sc Ge Ge Sc Ge Ge Sc Ge Ge Sc Ge Ge Sc Ge Ge Sc Ge Ge Sc Ge Ge Sc Ge Ge", "substrate_atoms": 90, "positions_from_the_learned_potential_A": [[8.5, 8.71, 6.69], [1.41, 1.45, 7.41], [8.5, 1.45, 9.12], [1.41, 8.71, 9.97], [0.0, 0.0, 11.65], [1.42, 1.45, 12.49], [0.0, 1.45, 14.17], [1.42, 8.71, 15.0], [0.0, 8.7, 16.68], [1.41, 1.45, 17.49], [8.5, 2.9, 6.69], [1.41, 4.36, 7.41], [8.5, 4.36, 9.12], [1.41, 2.9, 9.97], [0.0, 2.9, 11.65], [1.42, 4.36, 12.49], [0.0, 4.36, 14.16], [1.42, 2.9, 14.99], [0.01, 2.91, 16.68], [1.46, 4.37, 17.45], [8.5, 5.81, 6.69], [1.41, 7.26, 7.41], [8.5, 7.26, 9.12], [1.41, 5.81, 9.97], [0.0, 5.81, 11.65], [1.42, 7.26, 12.49], [8.5, 7.26, 14.16], [1.41, 5.81, 14.99], [0.01, 5.81, 16.67], [1.39, 7.25, 17.47], [2.83, 8.71, 6.69], [4.25, 1.45, 7.41], [2.83, 1.45, 9.12], [4.24, 8.71, 9.97], [2.83, 0.0, 11.65], [4.25, 1.45, 12.49], [2.84, 1.45, 14.17], [4.25, 0.0, 15.02], [2.83, 8.71, 16.71], [4.2, 1.49, 17.42], [2.83, 2.9, 6.69], [4.25, 4.36, 7.41], [2.83, 4.36, 9.12], [4.24, 2.9, 9.97], [2.83, 2.9, 11.65], [4.25, 4.36, 12.49], [2.84, 4.36, 14.16], [4.26, 2.91, 15.01], [2.84, 2.92, 16.67], [4.24, 4.39, 17.45], [2.83, 5.81, 6.69], [4.25, 7.26, 7.41], [2.83, 7.26, 9.12], [4.24, 5.81, 9.97], [2.83, 5.81, 11.65], [4.25, 7.26, 12.49], [2.84, 7.27, 14.17], [4.26, 5.82, 15.0], [2.83, 5.82, 16.65], [4.21, 7.28, 17.47], [5.66, 8.71, 6.69], [7.08, 1.45, 7.41], [5.66, 1.45, 9.12], [7.08, 8.71, 9.97], [5.67, 0.0, 11.65], [7.08, 1.45, 12.49], [5.67, 1.45, 14.18], [7.07, 8.71, 15.01], [5.67, 0.01, 16.75], [7.14, 1.43, 17.43], [5.66, 2.9, 6.69], [7.08, 4.36, 7.41], [5.66, 4.36, 9.12], [7.08, 2.9, 9.97], [5.67, 2.9, 11.65], [7.08, 4.36, 12.49], [5.67, 4.36, 14.18], [7.08, 2.9, 15.01], [5.67, 2.9, 16.75], [7.14, 4.33, 17.45], [5.66, 5.81, 6.69], [7.08, 7.26, 7.41], [5.66, 7.26, 9.12], [7.08, 5.81, 9.97], [5.67, 5.81, 11.65], [7.08, 7.26, 12.49], [5.67, 7.26, 14.17], [7.08, 5.81, 15.01], [5.66, 5.81, 16.72], [7.08, 7.23, 17.44], [5.2, 7.2, 31.71], [7.75, 8.07, 31.5], [6.06, 0.22, 29.67], [0.11, 1.09, 28.95], [7.76, 8.07, 26.8], [6.91, 1.97, 26.77], [6.06, 0.23, 24.59], [6.91, 6.33, 23.9], [6.9, 1.98, 22.25], [7.78, 8.1, 21.47], [8.42, 1.27, 19.07], [5.92, 0.16, 19.5], [6.9, 1.97, 31.71], [0.95, 2.84, 31.5], [7.75, 3.71, 29.67], [1.81, 4.58, 28.95], [0.96, 2.84, 26.8], [0.12, 5.45, 26.77], [7.76, 3.71, 24.59], [0.11, 1.1, 23.9], [0.12, 5.45, 22.25], [0.94, 2.79, 21.42], [1.68, 4.56, 19.42], [7.66, 3.91, 19.36], [0.11, 5.45, 31.71], [2.65, 6.33, 31.5], [0.96, 7.19, 29.67], [3.5, 8.06, 28.95], [2.66, 6.32, 26.8], [1.82, 0.22, 26.77], [0.96, 7.2, 24.59], [1.81, 4.58, 23.9], [1.8, 0.2, 22.23], [2.7, 6.26, 21.46], [3.65, 7.8, 19.36], [1.0, 7.05, 19.42], [1.8, 0.23, 31.71], [4.35, 1.1, 31.5], [2.66, 1.96, 29.67], [5.2, 2.83, 28.95], [4.36, 1.1, 26.8], [3.51, 3.71, 26.77], [2.66, 1.97, 24.59], [3.51, 8.07, 23.9], [3.49, 3.68, 22.25], [4.31, 1.1, 21.54], [5.45, 2.71, 19.55], [2.86, 1.66, 19.05], [3.5, 3.71, 31.71], [6.05, 4.58, 31.5], [4.36, 5.45, 29.67], [6.9, 6.32, 28.95], [6.06, 4.58, 26.8], [5.21, 7.2, 26.77], [4.36, 5.45, 24.59], [5.21, 2.84, 23.9], [5.22, 7.22, 22.25], [6.05, 4.63, 21.54], [6.92, 6.51, 19.35], [4.31, 5.0, 19.36]], "relaxed_positions_A": [[8.5, 8.71, 6.69], [1.41, 1.45, 7.41], [8.5, 1.45, 9.12], [1.41, 8.71, 9.97], [0.0, 0.0, 11.65], [1.42, 1.45, 12.49], [-0.0, 1.45, 14.16], [1.42, 8.72, 15.0], [-0.0, 8.69, 16.65], [1.41, 1.45, 17.51], [8.5, 2.9, 6.69], [1.41, 4.36, 7.41], [8.5, 4.36, 9.12], [1.41, 2.9, 9.97], [0.0, 2.9, 11.65], [1.42, 4.36, 12.49], [-0.0, 4.35, 14.15], [1.42, 2.9, 15.0], [0.01, 2.9, 16.66], [1.45, 4.38, 17.41], [8.5, 5.81, 6.69], [1.41, 7.26, 7.41], [8.5, 7.26, 9.12], [1.41, 5.81, 9.97], [0.0, 5.81, 11.65], [1.42, 7.26, 12.49], [8.5, 7.26, 14.16], [1.41, 5.81, 14.98], [0.0, 5.81, 16.64], [1.39, 7.25, 17.42], [2.83, 8.71, 6.69], [4.25, 1.45, 7.41], [2.83, 1.45, 9.12], [4.24, 8.71, 9.97], [2.83, 0.0, 11.65], [4.25, 1.45, 12.49], [2.83, 1.45, 14.16], [4.24, 0.01, 15.0], [2.83, 8.71, 16.67], [4.2, 1.5, 17.39], [2.83, 2.9, 6.69], [4.25, 4.36, 7.41], [2.83, 4.36, 9.12], [4.24, 2.9, 9.97], [2.83, 2.9, 11.65], [4.25, 4.36, 12.49], [2.83, 4.36, 14.15], [4.25, 2.91, 15.0], [2.83, 2.92, 16.65], [4.25, 4.4, 17.43], [2.83, 5.81, 6.69], [4.25, 7.26, 7.41], [2.83, 7.26, 9.12], [4.24, 5.81, 9.97], [2.83, 5.81, 11.65], [4.25, 7.26, 12.49], [2.83, 7.27, 14.16], [4.25, 5.82, 14.99], [2.83, 5.82, 16.64], [4.2, 7.29, 17.44], [5.66, 8.71, 6.69], [7.08, 1.45, 7.41], [5.66, 1.45, 9.12], [7.08, 8.71, 9.97], [5.67, 0.0, 11.65], [7.08, 1.45, 12.49], [5.67, 1.45, 14.17], [7.08, 8.71, 15.0], [5.66, 0.01, 16.71], [7.13, 1.42, 17.42], [5.66, 2.9, 6.69], [7.08, 4.36, 7.41], [5.66, 4.36, 9.12], [7.08, 2.9, 9.97], [5.67, 2.9, 11.65], [7.08, 4.36, 12.49], [5.66, 4.36, 14.17], [7.08, 2.9, 15.0], [5.66, 2.91, 16.71], [7.14, 4.32, 17.4], [5.66, 5.81, 6.69], [7.08, 7.26, 7.41], [5.66, 7.26, 9.12], [7.08, 5.81, 9.97], [5.67, 5.81, 11.65], [7.08, 7.26, 12.49], [5.67, 7.26, 14.17], [7.08, 5.8, 14.99], [5.66, 5.81, 16.68], [7.08, 7.21, 17.4], [5.22, 7.19, 31.68], [7.77, 8.06, 31.47], [6.07, 0.22, 29.63], [0.12, 1.09, 28.91], [7.78, 8.06, 26.77], [6.93, 1.96, 26.73], [6.08, 0.22, 24.55], [6.92, 6.32, 23.86], [6.92, 1.99, 22.21], [7.8, 8.12, 21.41], [8.45, 1.29, 19.09], [5.97, 0.2, 19.4], [6.92, 1.96, 31.68], [0.97, 2.83, 31.47], [7.77, 3.7, 29.63], [1.82, 4.57, 28.91], [0.98, 2.83, 26.77], [0.13, 5.45, 26.73], [7.77, 3.71, 24.55], [0.13, 1.09, 23.86], [0.13, 5.45, 22.2], [0.97, 2.81, 21.39], [1.7, 4.57, 19.36], [7.69, 3.95, 19.3], [0.12, 5.45, 31.68], [2.67, 6.32, 31.47], [0.97, 7.19, 29.63], [3.52, 8.06, 28.91], [2.68, 6.32, 26.77], [1.83, 0.22, 26.73], [0.98, 7.19, 24.55], [1.83, 4.58, 23.86], [1.82, 0.2, 22.2], [2.69, 6.26, 21.4], [3.65, 7.83, 19.32], [1.04, 7.13, 19.35], [1.82, 0.22, 31.68], [4.37, 1.09, 31.47], [2.67, 1.96, 29.63], [5.22, 2.83, 28.91], [4.38, 1.09, 26.77], [3.53, 3.7, 26.73], [2.68, 1.96, 24.55], [3.53, 8.06, 23.86], [3.51, 3.67, 22.21], [4.35, 1.09, 21.47], [5.42, 2.73, 19.42], [2.85, 1.67, 19.06], [3.52, 3.71, 31.68], [6.07, 4.58, 31.47], [4.37, 5.44, 29.63], [6.92, 6.31, 28.91], [6.08, 4.58, 26.77], [5.23, 7.19, 26.73], [4.38, 5.45, 24.55], [5.22, 2.83, 23.86], [5.24, 7.21, 22.2], [6.06, 4.6, 21.47], [6.97, 6.51, 19.3], [4.37, 5.1, 19.31]], "largest_force_eV_per_A": 0.059}, "run_times": ["structure search with the learned potential PET-MAD and D3 (150 atoms): 207 s on 16 vCPUs (AMD EPYC).", "r²SCAN+rVV10 relaxation of a slab in our DFT code, 5 runs (60 to 150 atoms): 62 to 487 s each on 16 vCPUs (AMD EPYC, Intel Xeon).", "r²SCAN+rVV10 single point of a slab in our DFT code, 5 runs (60 to 150 atoms): 31 to 549 s each on 16 vCPUs (AMD EPYC, Intel Xeon)."]}